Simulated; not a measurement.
{"material": "amorphous Si₂₂Ge₂₀Te₅₈", "nominal_atomic_percent": {"Ge": 20.0, "Si": 22.0, "Te": 58.0}, "how_its_cells_were_made": "A learned potential (a NEP) cooled 6 melts of about 100 atoms (starting temperature 1200 K) at 0.7 K/ps, under 0.3 GPa, and another, PET-MAD, annealed them. VASP, in r²SCAN+rVV10 without spin, then relaxed each glass's atoms and volume at 0 K. The melts were cooled under a load, which was chosen to bring six trial glasses near their measured densities. So fast a quench leaves more disorder than a real glass has, and the composition may really crystallise or unmix.", "cell": "Number 1 of 6. One cell's values scatter about the glass's.", "atoms_in_the_cell": {"Ge": 20, "Si": 22, "Te": 58}, "structure": {"method": "A learned potential's quench, last relaxed in r²SCAN+rVV10 by our DFT code.", "cubic_cell_side_angstrom": 14.904, "positions_angstrom": {"Ge": [[9.56, 11.9, 4.03], [0.17, 1.81, 4.08], [2.33, 8.65, 1.22], [13.48, 11.23, 1.26], [9.06, 7.45, 2.5], [1.04, 2.95, 6.31], [7.83, 3.65, 3.15], [7.37, 6.03, 6.08], [12.91, 5.02, 9.11], [1.24, 6.45, 1.02], [10.13, 1.3, 13.55], [0.64, 5.67, 3.24], [7.8, 0.26, 4.29], [13.58, 1.67, 11.55], [0.03, 3.01, 0.18], [1.44, 9.3, 3.48], [0.41, 0.56, 0.68], [3.81, 14.03, 13.73], [9.37, 11.62, 9.01], [0.5, 14.9, 10.78]], "Si": [[9.0, 3.64, 1.07], [8.01, 10.67, 1.24], [0.13, 13.05, 5.08], [6.18, 7.18, 12.49], [12.82, 9.7, 12.59], [6.54, 1.85, 13.06], [14.62, 8.61, 13.57], [4.56, 6.45, 7.56], [7.75, 3.7, 13.95], [1.4, 14.17, 6.71], [12.54, 13.9, 7.24], [9.58, 8.75, 10.67], [4.4, 14.5, 8.02], [2.71, 6.77, 6.1], [5.88, 10.38, 0.14], [4.48, 0.55, 10.19], [9.74, 5.66, 5.93], [6.39, 13.8, 7.02], [3.47, 6.67, 9.6], [13.68, 14.7, 4.02], [0.61, 6.47, 7.15], [0.49, 8.82, 10.16]], "Te": [[1.61, 10.16, 14.17], [10.66, 7.59, 4.66], [3.28, 0.86, 6.09], [13.69, 7.17, 0.47], [7.66, 9.85, 3.57], [12.1, 14.74, 12.74], [1.59, 5.04, 9.04], [4.88, 8.55, 1.61], [2.12, 0.75, 2.61], [11.5, 11.25, 14.14], [3.41, 8.95, 5.11], [7.94, 0.82, 7.02], [14.46, 0.66, 7.91], [2.93, 9.16, 9.55], [14.18, 10.97, 10.85], [13.4, 3.76, 13.15], [13.75, 4.77, 6.39], [6.8, 11.93, 8.65], [2.71, 4.69, 4.57], [6.35, 8.19, 7.08], [11.0, 13.69, 9.22], [11.95, 2.55, 9.69], [5.77, 4.27, 7.16], [8.86, 13.0, 1.61], [13.72, 11.73, 6.78], [6.55, 5.85, 14.64], [4.88, 13.27, 11.5], [2.4, 1.83, 10.73], [6.06, 13.12, 4.66], [6.35, 2.19, 10.53], [6.82, 6.04, 3.47], [7.87, 6.82, 10.68], [8.03, 14.7, 13.25], [11.44, 14.87, 5.18], [9.71, 8.96, 0.32], [1.41, 11.91, 3.23], [4.47, 1.54, 14.46], [13.8, 3.69, 2.55], [4.28, 5.7, 11.75], [1.13, 13.94, 13.6], [5.92, 2.03, 3.45], [11.99, 10.78, 3.36], [9.03, 11.03, 11.53], [2.27, 4.39, 14.8], [10.51, 1.65, 1.22], [4.45, 12.4, 0.77], [10.59, 5.51, 1.17], [9.63, 3.58, 12.26], [10.34, 5.71, 8.35], [2.61, 12.68, 8.31], [13.18, 14.13, 1.57], [14.07, 8.3, 8.09], [9.81, 3.36, 4.92], [5.56, 9.64, 12.65], [10.12, 9.23, 8.22], [14.35, 7.77, 4.3], [11.51, 7.66, 11.84], [0.37, 6.94, 11.82]]}}, "density": {"method": "The volume that VASP's r²SCAN+rVV10 gave after the learned potential's quench.", "known_error": "It was about 4% under the measured density in 32 chalcogenide glasses and films.", "g_per_cm3": 4.75}, "thermal_conductivity": {"method": "Calculated by the harmonic theory of Allen and Feldman, in r²SCAN+rVV10 without spin, by our plane-wave PAW DFT code. That relaxed the cell's atoms again at its volume, to 0.003 eV/Å, and found its force constants by perturbation theory, at 300 eV and Γ. They were interpolated to 4×4×4 wavevectors. The long-ranged forces of the Born charges are left out in this cell, where the filled and empty levels at that k-point, which may be a defect's, lie within 0.5 eV, and the levels there are smeared by 0.05 eV. A mode's diffusivity sums its couplings to the others by the heat flux, and we gave that sum's delta function a Gaussian's standard deviation of 0.35 meV, which is four spacings of the lower half of the modes. The modes have Bose–Einstein statistics, and the structure is frozen at every temperature. Anharmonicity, the long free paths of sound waves, any electrons' heat and a film's interfaces are left out.", "known_error": "It usually reads low, and it failed its check on changes. For about 35 chalcogenide glasses and films at room temperature, it gave a median of about 0.75 of the measured value, and 0.6 to 1.15 for eight in ten. Most bulk selenides read about 0.7, as did Ge₂Sb₂Te₅, the best-measured film, while one laboratory's films and two Te-rich glasses mostly read high. It followed the changes among bulk Ge–Ga–Se glasses, but among like tellurides it did worse than assuming none. Other temperatures are unchecked, and many such glasses soften or crystallise below 600 K.", "at_300_k_w_per_m_k": 0.138, "along_x_y_and_z_at_300_k_w_per_m_k": [0.143, 0.124, 0.146], "by_temperature_w_per_m_k": {"100 K": 0.128, "150 K": 0.134, "200 K": 0.136, "250 K": 0.137, "300 K": 0.138, "400 K": 0.139, "500 K": 0.139, "600 K": 0.139}}, "run_times": ["r²SCAN+rVV10 relaxation, perturbation theory and Allen–Feldman sums in our DFT code (100 atoms): 932 s on 16 vCPUs (AMD EPYC)."]}